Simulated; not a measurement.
{"step": "Ir(acac)3* → Ir(CH3C(O)CC(CH3)O)(acac)2* + H*", "abbreviations": {"acac": "acetylacetonate, C5H7O2"}, "face": "Ir(111)", "about": "Part of a network of reactions for the thermal atomic layer deposition of Ir on itself. The slab was cut from the crystal at rev-vdW-DF2's lattice (a = 3.859 Å), and is 11.1 Å thick, with its lowest 67% of atoms held. In rev-vdW-DF2's tests of this slab with Cl, CO and an adatom, a finer k-mesh than the energies' moved an energy of adsorption by up to 0.02 eV (1.0%), a wider cell (where the site was the same) by 0.05 eV (2.3%), and more held layers by 0.06 eV (2.9%), where the percentages are of those energies' mean size.", "method": "Plane-wave PAW DFT in our DFT code. rev-vdW-DF2 made the structures and vibrations, from starts that learned potentials proposed, and r²SCAN+rVV10, optB88-vdW and RPBE are single points on those structures. optB88-vdW is close kin to rev-vdW-DF2, so their agreement shows little, and RPBE has no dispersion, so it binds large fragments too weakly. A star marks what is adsorbed. Each fragment is alone in its cell on a clean face, where a film that grows is crowded and rough. Energies are electronic, with no zero-point energy unless they say so. The slab is Ir150, with its lowest 100 atoms held, in a cell of 1.61 nm² by 32.5 Å, with a dipole correction. Its k-mesh is 2×2 shifted for structures and 3×3 shifted for energies, which are extrapolated from a Gaussian smearing of 0.2 eV. Each energy had a search for lower electronic states. rev-vdW-DF2's also tested for a magnet, and the other methods have spin only where it found one. Wavenumbers are with the slab held still, so by the reduced mass the stretch of a bond to one of its atoms is too low, by up to about half where that atom is much the lighter. Reactants and products are each at their lowest found, and apart, from runs that aren't among those timed here. For a metal complex that any cycle doses, a whole silane, H2, O2, O3 and N2O, that is only among the forms in which it lands from the gas. Free molecules and solids were relaxed in rev-vdW-DF2 too, in cells and meshes of their own, and each method has one cutoff for them and the slab. Atoms count as bonded within 1.22 times the sum of their covalent radii plus 0.1 Å, and hollows of different stacking aren't told apart.", "search": "The learned potential PET-MAD began 18 scans and 40 guesses with the bonds half made, and refined the lowest, which it also tried at 24 other places. Another learned potential climbed from 32 copies of the lowest tops. DFT tried 2 of the lowest paths, and a lower one may exist. Moves between sites and conformers are taken to be faster than the step. One calculator jumped between all these structures, which is the likely cause of any warning on its trajectory's energy.", "known_errors": ["Against 15 barriers of small molecules on Ru, Rh, Ir and NiAl, derived from measurements (three are those of functionals that match molecular beams, one of them RPBE), the mean absolute error was 0.41 eV (46% of the mean size) in rev-vdW-DF2, 0.50 (55%) in r²SCAN+rVV10, 0.35 (39%) in optB88-vdW and 0.16 (18%) in RPBE. On average rev-vdW-DF2 put the 7 from the gas 0.56 eV (77%) too low, the 5 splittings on the surface 0.29 eV (31%) too low and the 3 recombinations 0.28 eV (22%) too high. In rev-vdW-DF2, 29 differences between them of over 0.2 eV (0.87 on average) were 58% off, and 86% had the right sign. So rev-vdW-DF2 missed our pass mark (0.2 eV and 25%, with differences under 50% off and 85% right in sign). RPBE met it. Trends between faces are barely tested. No measured case had a halogen, a precursor or a large ligand, or was on Mo or a silicide.", "In all 26 whole reactions that were checked against tabulated enthalpies (of metal halides, carbonyls and RuO₄), all four methods put the way from the gaseous precursor to the film too far uphill, by a mean 1.6 to 1.9 eV a molecule (47% to 57% of the mean size). Their spread doesn't show this error, and how it's shared among the steps is unknown.", "A random 162 steps were searched again on PET-MAD alone, about three times as hard and from another seed. In rev-vdW-DF2 its top was over 0.1 eV lower (about 14% of a typical barrier) in 24, and that much higher in 11. Only 10 of the lower ones were converged saddles that lead to the products, and those were at most 0.5 eV lower.", "As a test of the program alone, VASP made r²SCAN+rVV10 single points on the same structures for 1099 steps of smaller fragments without spin. Its barriers differed from our DFT code's by a mean 0.004 eV (0.6% of their mean size), and by at most 0.03."], "outcome": "The top is a saddle that was converged on DFT's forces, with a negative curvature along its mode. DFT relaxations from its two sides gave the structures before and after it. Those could stop at 0.05 eV/Å, so either may be a shelf and no true minimum.", "top_above_the_reactants_eV": {"rev-vdW-DF2": 0.5, "r²SCAN+rVV10": 0.5, "optB88-vdW": 0.57, "RPBE": 0.55, "range": "0.07 eV, 13% of their mean size (0.07 eV without RPBE)"}, "top_above_the_free_molecule_eV": {"rev-vdW-DF2": -1.72, "r²SCAN+rVV10": -2.56, "optB88-vdW": -1.65, "RPBE": 2.08, "range": "4.64 eV, 232% of their mean size (0.91 eV without RPBE)", "signs": "differ, but only by RPBE's"}, "reaction_energy_eV": {"rev-vdW-DF2": -0.91, "r²SCAN+rVV10": -1.14, "optB88-vdW": -0.9, "RPBE": 0.07, "range": "1.21 eV, 160% of their mean size (0.24 eV without RPBE)", "signs": "differ, but only by RPBE's"}, "rates": {"about": "By transition-state theory, at kT/h over the highest in free energy of the top and the two sides, with no tunnelling, diffusion or count of equivalent paths. Where two fragments meet, a constant is per site, and is to be multiplied by both coverages. The adsorbate's atoms vibrate harmonically on a rigid slab, with imaginary modes and those under 50 cm⁻¹ raised to that, which understates the entropy of what is loosely bound.", "°C": [200, 300, 400], "forward": {"rev-vdW-DF2_zero_point_change_to_the_top_eV": -0.17, "rev-vdW-DF2_prefactor_over_the_top_at_300_°C_per_s": "1.4e+13", "log10_rate_constant_per_s": {"rev-vdW-DF2": [9.5, 10.2, 10.7], "r²SCAN+rVV10": [9.6, 10.3, 10.8], "optB88-vdW": [8.8, 9.6, 10.2], "RPBE": [9.0, 9.8, 10.4], "range": [0.8, 0.7, 0.6], "range_without_RPBE": [0.8, 0.7, 0.6]}}, "backward": {"rev-vdW-DF2_zero_point_change_to_the_top_eV": -0.03, "rev-vdW-DF2_prefactor_over_the_top_at_300_°C_per_s": "2.0e+13", "log10_rate_constant_per_s": {"rev-vdW-DF2": [-1.4, 1.2, 3.0], "r²SCAN+rVV10": [-3.8, -0.8, 1.3], "optB88-vdW": [-2.1, 0.6, 2.5], "RPBE": [8.5, 9.3, 9.9], "range": [12.3, 10.1, 8.6], "range_without_RPBE": [2.4, 2.0, 1.7]}}, "from_the_gas": {"about": "Of an ideal gas that is trapped at every collision, and then either leaves or takes this step, on 15 sites a nm².", "collisions_per_site_and_s_at_10_Pa": [3600.0, 3300.0, 3100.0], "log10_chance_per_collision": {"rev-vdW-DF2": [0.0, 0.0, 0.0], "r²SCAN+rVV10": [0.0, 0.0, 0.0], "optB88-vdW": [0.0, 0.0, 0.0], "RPBE": [-29.7, -26.2, -23.6], "range": [29.7, 26.2, 23.6], "range_without_RPBE": [0.0, 0.0, 0.0]}}}, "in_rev-vdW-DF2": {"apart": {"Ir(acac)3*": "C to 1 Ir (×4); O to 1 Ir (×2)", "Ir(CH3C(O)CC(CH3)O)(acac)2*": "Ir to 1 Ir; O to 1 Ir (×4); C to 1 Ir (×4)", "H*": "H to 1 Ir"}, "along_the_path": {"before": {"eV_against_the_top_on_the_structures_mesh": -0.53, "parting_C8–H9_Å": 1.11, "bonded": "C to 1 Ir (×4); O to 1 Ir (×2)"}, "top": {"eV_against_the_top_on_the_structures_mesh": 0.0, "parting_C8–H9_Å": 1.54, "bonded": "C to 2 Ir; H to 1 Ir; C to 1 Ir (×3); O to 1 Ir (×2)"}, "after": {"eV_against_the_top_on_the_structures_mesh": -0.48, "parting_C8–H9_Å": 2.53, "bonded": "C to 2 Ir; H to 1 Ir; C to 1 Ir (×3); O to 1 Ir (×2)"}}, "at_the_top": {"bonds_to_the_slab_Å": {"C8–Ir(s)": [2.09, 2.3], "H9–Ir(s)": [1.67], "C10–Ir(s)": [2.1], "O15–Ir(s)": [2.15], "C36–Ir(s)": [2.19], "C38–Ir(s)": [2.19], "O43–Ir(s)": [2.08]}, "own_bonds_Å": {"C2–C6": 1.49, "Ir1–O7": 2.02, "C6–O7": 1.27, "C6–C8": 1.47, "C8–C10": 1.52, "C10–C11": 1.52, "Ir1–O15": 2.06, "C10–O15": 1.46, "C16–C20": 1.5, "Ir1–O21": 2.0, "C20–O21": 1.29, "C20–C22": 1.4, "C22–C24": 1.4, "C24–C25": 1.5, "Ir1–O29": 2.01, "C24–O29": 1.28, "C30–C34": 1.5, "Ir1–O35": 2.0, "C34–O35": 1.27, "C34–C36": 1.45, "C36–C38": 1.5, "C38–C39": 1.52, "Ir1–O43": 2.11, "C38–O43": 1.45}, "bader_charge_e": -0.5, "bader_charges_e": {"Ir1": 1.56, "C2": -0.0, "C6": 0.78, "O7": -1.05, "C8": -0.21, "C10": 0.35, "C11": 0.03, "O15": -0.92, "C16": 0.03, "C20": 0.72, "O21": -1.04, "C22": -0.05, "C24": 0.73, "C25": 0.02, "O29": -1.05, "C30": 0.01, "C34": 0.77, "O35": -1.06, "C36": -0.11, "C38": 0.35, "C39": 0.03, "O43": -0.93}, "work_function_eV": {"clean": 5.75, "with_it": 3.87}, "d_band_centre_of_the_bonded_atoms_when_clean_eV": -2.13, "largest_move_of_a_slab_atom_Å": 0.22, "wavenumbers_cm-1": "846i 27 50 53 61 75 80 82 84 88 95 112 122 147 159 169 186 198 202 205 217 225 225 235 243 254 271 277 284 289 292 310 322 329 345 394 406 427 440 464 466 473 504 523 534 539 599 610 626 631 640 643 650 686 694 704 749 754 774 816 842 912 925 929 944 952 966 985 987 1004 1006 1014 1016 1017 1018 1019 1050 1052 1115 1142 1184 1187 1241 1266 1320 1337 1338 1340 1347 1350 1352 1353 1397 1397 1397 1408 1411 1413 1414 1416 1417 1425 1430 1446 1453 1499 1520 1531 1891 2742 2853 2921 2931 2938 2953 2955 2974 2986 3002 3006 3014 3014 3023 3024 3028 3048 3054 3055 3110", "structure_Å": "Ir1 0.00 0.00 3.42; C2 -0.87 4.22 3.14; H3 -1.50 4.57 2.30; H4 -0.11 5.00 3.29; H5 -1.51 4.09 4.02; C6 -0.23 2.91 2.80; O7 -0.65 1.91 3.47; C8 0.82 2.78 1.78; H9 1.48 4.17 1.87; C10 1.98 1.81 1.97; C11 3.00 2.16 3.04; H12 2.51 2.26 4.02; H13 3.76 1.38 3.10; H14 3.49 3.11 2.78; O15 1.51 0.43 2.08; C16 2.30 0.89 6.91; H17 2.11 0.72 7.98; H18 3.18 0.32 6.58; H19 2.52 1.96 6.76; C20 1.11 0.51 6.07; O21 1.36 0.51 4.80; C22 -0.12 0.22 6.67; H23 -0.16 0.30 7.76; C24 -1.30 -0.17 6.03; C25 -2.55 -0.44 6.83; H26 -3.41 0.02 6.35; H27 -2.73 -1.53 6.86; H28 -2.46 -0.08 7.86; O29 -1.45 -0.35 4.77; C30 1.25 -4.10 3.33; H31 2.32 -3.87 3.29; H32 1.00 -4.40 4.37; H33 1.03 -4.94 2.66; C34 0.43 -2.89 3.00; O35 0.79 -1.83 3.59; C36 -0.73 -3.03 2.13; H37 -1.08 -4.07 2.20; C38 -1.90 -2.09 2.10; C39 -2.98 -2.33 3.14; H40 -2.55 -2.27 4.16; H41 -3.78 -1.58 3.05; H42 -3.41 -3.33 2.99; O43 -1.46 -0.70 2.08; Ir(s) -0.06 2.09 0.01; Ir(s) 1.37 4.38 0.22; Ir(s) 2.76 2.00 0.03; Ir(s) 1.39 -0.31 0.07; Ir(s) 0.04 -2.75 0.09; Ir(s) -2.70 -2.61 0.14; Ir(s) -1.37 -0.28 0.04"}}, "notes": ["Ir(acac)3* is taken as it lands from the gas, with no full bond from its Ir to the slab. A form with one may be much lower, and may be the one in which it lands on another face.", "Whatever has over nine atoms other than H is in a wider cell than the rest. Each energy is taken against its own cell's clean slab.", "In RPBE the reactant lies above the free molecule at this structure, so that method's rates here mean little."], "run_times": ["a search for a fragment's poses with the learned potential PET-MAD (193 atoms): 1,381 s on 16 vCPUs (AMD EPYC).", "a search for a step's saddles with the learned potential PET-MAD (193 atoms): 2,074 s on 16 vCPUs (AMD EPYC).", "rev-vdW-DF2 search for a saddle and its ends in our DFT code, with the learned potential PET-MAD choosing the steps (193 atoms): 2,827 s on 16 vCPUs (AMD EPYC).", "rev-vdW-DF2 relaxation of a slab in our DFT code (150 atoms): 177 s on 16 vCPUs (AMD EPYC).", "a run of our DFT code that needed more memory, 2 runs (150 to 193 atoms): 257 to 287 s each on 16 vCPUs (AMD EPYC).", "rev-vdW-DF2 single point on a slab in our DFT code, with a search for lower electronic states, 2 runs (150 to 193 atoms): 979 to 1,031 s each on 32 vCPUs (AMD EPYC).", "r²SCAN+rVV10 single point on a slab in our DFT code, with a search for lower electronic states, 2 runs (150 to 193 atoms): 796 to 1,012 s each on 16 vCPUs (AMD EPYC).", "optB88-vdW single point on a slab in our DFT code, with a search for lower electronic states, 2 runs (150 to 193 atoms): 234 to 317 s each on 16 vCPUs (AMD EPYC).", "RPBE single point on a slab in our DFT code, with a search for lower electronic states, 2 runs (150 to 193 atoms): 158 to 323 s each on 16 vCPUs (AMD EPYC).", "rev-vdW-DF2 single point on a slab in our DFT code, with a search for lower electronic states (150 atoms): 92 s on 16 vCPUs (AMD EPYC).", "searches for saddles and their ends with a learned potential, and not DFT (193 atoms): 29 s on one shared H100.", "rev-vdW-DF2 force constants of an adsorbate by finite differences in our DFT code, 8 runs (193 atoms): 1,702 to 4,391 s each on 16 vCPUs (AMD EPYC, Intel Xeon)."]}